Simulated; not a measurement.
{"formula": "La5Fe2Ag", "space_group": "I4/mcm", "property": "relaxed structure and formation energy", "method": {"name": "r²SCAN", "program": "dft", "known_error": "On magnetic metals in our tests, it missed measured formation enthalpies by 0.08 eV per atom and volumes by 2% on average. Its competing phases and elements may have used any of our builds. Put on one zero, their energies agreed within 0.13 meV per atom in nine of ten, but about one magnetic run in fifty ended in another state."}, "notes": ["A learned potential took the relaxation's first steps, and DFT finished it. No distortion of lower symmetry was looked for, except any that an order of spins or orbitals brings, so the crystal may be unstable against one.", "The hull is built from a list of measured and predicted phases of these elements, in the same method. Most of those were relaxed by a learned potential and then loosely by DFT, which in a few left the potential's cell as it was.", "In our tests the cohesive energies of 22 transition metals missed by 0.4 eV per atom on average, and a compound carries its elements' errors in proportion.", "The states at the Fermi level are averaged over about 0.1 eV.", "A label such as La1 counts that element's sites, in the structure's order.", "The formation energy is relative to double hcp La, ferromagnetic bcc Fe and fcc Ag.", "Our list of phases has no other structure of this formula, so none was compared.", "r²SCAN puts the magnetic metals Cr, Fe and Co too low in energy beside many of their compounds, so one that has been made can seem unstable, most of all where that element is among its competing phases. In our tests, the formation energies of CoSb, Co₂P, Zr₂Co, HfCo₂, FeGe, FeSi and Cr₃Si lay about 0.1 to 0.2 eV per atom above measured ones, but those of Pt's alloys with Cr or Fe (CrPt₃, FePt, FePt₃ and Fe₃Pt) lay about as far below.", "r²SCAN can give a metal moments that are too large, or that the real one lacks, and can choose the wrong order."], "caution": "Some of these results are doubtful; see the notes after them.", "values": {"formation_energy_eV_per_atom": 0.055, "energy_above_hull_meV_per_atom": 123, "cohesive_energy_eV_per_atom": 3.93, "band_gap_eV": 0.0, "states_at_fermi_level_per_eV_per_atom": 1.01, "unenhanced_sommerfeld_coefficient_mJ_per_K2_per_mol_of_atoms": 2.38, "density_g_per_cm3": 6.6, "volume_Å3_per_atom": 28.76, "magnetic_order": "antiferromagnetic", "kind_of_order_is_decided_in_this_method": true, "net_moment_μB_per_formula_unit": 0.0, "dimensions_of_bonding": 3, "is_polar": false, "nearest_neighbours_Å": {"Fe–Fe": 2.45, "La–Fe": 3.01, "La–Ag": 3.39}, "neighbours": {"La1": "4 Fe at 3.28 Å, 2 Ag at 3.53 Å and 8 La at 3.57 Å", "La2": "3 Fe (2 at 3.01 and 1 at 3.20 Å), 2 Ag at 3.39 Å and 5 La (2 at 3.57, 1 at 3.67 and 2 at 3.88 Å)", "Fe": "1 Fe at 2.45 Å and 8 La (4 at 3.01, 2 at 3.20 and 2 at 3.28 Å)", "Ag": "10 La (8 at 3.39 and 2 at 3.53 Å)"}, "energy_above_that_mixture_meV_per_atom": 123}, "structure": {"cell": {"a": 8.072, "c": 14.127}, "sites": [["La", "4c", 0, 0, 0], ["La", "16l", 0.1701, 0.6701, 0.1374], ["Fe", "8h", 0.3925, 0.8925, 0], ["Ag", "4a", 0, 0, 0.25]], "relaxed_in": "r²SCAN", "before_relaxation": {"source": "a guess, made by putting other elements into a known structure and scaling its cell", "space_group": "I4/mcm", "cell": {"a": 7.775, "c": 14.708}, "sites": [["La", "4c", 0, 0, 0], ["La", "16l", 0.1733, 0.6733, 0.1379], ["Fe", "8h", 0.388, 0.888, 0], ["Ag", "4a", 0, 0, 0.25]]}}, "notes_on_the_results": {"notes": ["In its magnetic order, a distortion shifts atoms by up to 0.01 Å, which is averaged out in the structure that is given."]}, "run_times": {"relaxation_and_ground_state": ["The learned potential PET-OMat, first guess at the structure, which DFT may not use (16 atoms): 8 s on 4 vCPUs (AMD EPYC).", "r²SCAN single point (16 atoms, 3×3×3 k-mesh, spin-polarised): 7.5 min on 4 vCPUs (Intel Xeon).", "r²SCAN single point (16 atoms, 5×5×5 k-mesh, spin-polarised, light settings): 43 s on 16 vCPUs (Intel Xeon).", "r²SCAN relaxation, 2 runs (spin-polarised): 41 s (16 atoms, 5×5×5 k-mesh, 7 steps) and 84 s (32 atoms, 48 k-points, 6 steps) on 16 vCPUs (AMD EPYC).", "r²SCAN single point (16 atoms, 5×5×5 k-mesh, light settings): 23 s on 4 vCPUs (Intel Xeon).", "r²SCAN single point, 13 runs (spin-polarised): from 10 s (16 atoms, 5×5×5 k-mesh, light settings) to 3.1 min (32 atoms, 64 k-points, light settings) on 16 vCPUs, summing to 14 min.", "r²SCAN single point with band energies (32 atoms, 108 k-points, bands at 70 k-points, spin-polarised): 2.7 min on 16 vCPUs (AMD EPYC).", "Together these used 5.7 vCPU-hours."]}}